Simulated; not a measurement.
{"formula": "Pb2HfS4", "space_group": "Pbam", "property": "orbital make-up of the electronic states", "method": {"name": "r²SCAN+rVV10, with Löwdin's projections of the states", "program": "our DFT code", "known_error": "In our tests on 61 crystals, our DFT code and VASP agreed within 0.05 eV on a centre and 1 point on a share nine times in ten, but another choice of orbitals often changes a share by 10 to 60% of itself, and typically moves a centre by 0.1 eV, or by 0.3 for an early metal's d and 0.7 for a metal's p."}, "notes": ["Our DFT code projects the states on free atoms' orbitals, made orthogonal by Löwdin's method, and our own script averages over energy, so counts and shares are approximate.", "A shell's centre is the mean energy of the middle 80% of its filled states, over all its element's atoms, and its marks are the means around their 10% and 90% points. Its count includes its share of the bonds, so a formally empty shell has one too.", "Energies are from the valence-band top, and states are counted down to −17 eV. A shell may have gaps between its marks, so its centre is a mean and needn't be a level. Weight in a distant band can pull a mark far out, and the centre too.", "The shares of the highest filled and the lowest empty state are means over any states that are degenerate with them. Those within 0.3 eV can differ, since a flatter band nearby can outweigh that state.", "The rest of the states lies in shells that aren't named, such as most elements' outer s, or in no orbital, as between the atoms. Most metals' empty p shells aren't projected on, so their neighbours' counts and shares take in part of that weight.", "These states are calculated without spin–orbit coupling, which would split Hf 5d and Pb 6p.", "The remaining notes are on the crystal's structure and ground state.", "Without spin–orbit coupling, the gap in r²SCAN+rVV10 of a compound of Pb, Bi or Po can be far wider than the real one, as it is in PbTe and Bi₂Te₃.", "With spin–orbit coupling a gap in r²SCAN+rVV10 is usually too narrow, so it needn't be nearer the real one than the gap without."], "structure": {"cell": {"a": 7.374, "b": 12.076, "c": 3.846}, "sites": [["Pb", "4g", 0.1096, 0.3278, 0], ["Hf", "2b", 0, 0, 0.5], ["S", "4g", 0.2205, 0.0487, 0], ["S", "4h", 0.1174, 0.8028, 0.5]], "relaxed_in": "r²SCAN+rVV10", "starting_structure": "a calculated one from the Alexandria database"}, "values": {"filled_shells": {"Pb 6s": {"electrons_per_atom": 1.9, "centre_eV": -7.08, "lower_mark_eV": -9.9, "upper_mark_eV": -1.5}, "Pb 6p": {"electrons_per_atom": 1.5, "centre_eV": null, "lower_mark_eV": null, "upper_mark_eV": -1.6}, "Hf 5d": {"electrons_per_atom": 2.5, "centre_eV": null, "lower_mark_eV": null, "upper_mark_eV": -1.6}, "S 3p": {"electrons_per_atom": 4.7, "centre_eV": -2.62, "lower_mark_eV": -4.9, "upper_mark_eV": -1.0}}, "shares_within_0.3_eV_of_the_valence_band_top_percent": {"S 3p": 75, "Pb 6s": 17, "Pb 6p": 4, "Hf 5d": 2, "the rest": 2}, "shares_within_0.3_eV_of_the_conduction_band_bottom_percent": {"Hf 5d": 54, "Pb 6p": 25, "S 3p": 9, "Pb 6s": 1, "the rest": 11}, "shares_of_the_highest_filled_state_percent": {"S 3p": 71, "Pb 6s": 23, "Pb 6p": 5, "the rest": 2}, "shares_of_the_lowest_empty_state_percent": {"Pb 6p": 40, "Hf 5d": 37, "S 3p": 9, "the rest": 14}}, "ground_state": {"method": "r²SCAN+rVV10", "program": "our DFT code", "energy_above_hull_meV_per_atom": 28, "magnetic_order": "none"}, "notes_on_the_results": {"notes": ["Part of Pb 6p lies far down, among the s bands, which pull its lower mark down to −12.8 eV, and can pull its centre too, which comes out at −4.70 eV, so neither is given as a value.", "Part of Hf 5d lies far down, among the s bands, which pull its lower mark down to −12.0 eV, and can pull its centre too, which comes out at −4.02 eV, so neither is given as a value."]}, "run_times": {"this_property": ["Our DFT code, r²SCAN+rVV10 single point with density of states (14 atoms, 84 k-points, 600-point k-mesh for the density of states): 32 s on 16 vCPUs (Intel Xeon)."]}}